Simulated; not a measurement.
{"material": "amorphous As₄₁Ge₁₈Te₄₁", "nominal_atomic_percent": {"As": 41.0, "Ge": 18.0, "Te": 41.0}, "how_its_cells_were_made": "A learned potential (a NEP) cooled 6 melts of about 100 atoms (starting temperature 1200 K) at 0.7 K/ps, under 0.3 GPa, and another, PET-MAD, annealed them. VASP, in r²SCAN+rVV10 without spin, then relaxed each glass's atoms and volume at 0 K. The melts were cooled under a load, which was chosen to bring six trial glasses near their measured densities. So fast a quench leaves more disorder than a real glass has, and the composition may really crystallise or unmix.", "cell": "Number 4 of 6. One cell's values scatter about the glass's.", "atoms_in_the_cell": {"As": 42, "Ge": 18, "Te": 42}, "structure": {"method": "A learned potential's quench, last relaxed in r²SCAN+rVV10 by our DFT code.", "cubic_cell_side_angstrom": 14.585, "positions_angstrom": {"As": [[14.05, 3.87, 3.12], [13.65, 10.64, 13.28], [5.75, 4.76, 11.59], [2.14, 13.32, 9.88], [0.15, 5.69, 10.09], [12.67, 5.76, 6.02], [5.86, 14.08, 0.17], [8.55, 2.38, 4.18], [5.64, 12.2, 11.68], [12.72, 7.41, 12.97], [5.46, 0.17, 3.68], [5.33, 10.94, 5.68], [3.89, 9.24, 1.95], [11.96, 4.14, 7.87], [7.47, 1.04, 5.96], [11.24, 9.09, 1.5], [14.34, 3.73, 8.55], [0.62, 1.18, 6.16], [11.91, 4.1, 4.34], [1.85, 8.76, 5.53], [12.25, 7.12, 2.66], [13.38, 14.39, 12.8], [7.74, 10.44, 13.85], [7.06, 10.11, 11.49], [10.58, 10.62, 3.39], [8.42, 9.37, 3.85], [1.62, 6.83, 4.07], [6.99, 6.85, 10.9], [13.19, 12.72, 0.04], [3.03, 6.56, 8.99], [1.71, 13.33, 13.75], [2.49, 12.77, 1.38], [2.11, 9.62, 10.95], [3.61, 6.88, 2.54], [8.57, 1.7, 0.47], [7.24, 8.13, 0.06], [8.97, 2.28, 7.53], [10.9, 0.09, 12.75], [11.91, 9.2, 4.98], [9.65, 4.79, 12.97], [0.49, 5.17, 6.65], [10.97, 1.91, 14.46]], "Ge": [[3.94, 0.08, 1.7], [3.7, 6.12, 11.34], [1.51, 10.86, 13.04], [2.34, 10.2, 3.62], [8.16, 4.13, 0.2], [0.01, 7.87, 2.47], [8.97, 8.05, 1.8], [3.68, 11.46, 10.31], [4.26, 8.67, 5.98], [10.81, 7.46, 9.53], [0.24, 10.54, 9.61], [13.84, 1.56, 2.28], [8.91, 2.98, 11.26], [2.46, 9.05, 14.51], [3.72, 0.31, 8.86], [8.51, 6.97, 12.81], [11.86, 10.25, 7.26], [0.86, 3.37, 5.03]], "Te": [[8.79, 5.45, 2.4], [11.2, 1.97, 10.52], [0.06, 1.6, 14.36], [2.87, 2.54, 1.53], [7.15, 13.18, 2.43], [6.27, 14.25, 8.97], [8.97, 11.55, 10.41], [5.19, 11.56, 14.24], [1.61, 4.8, 12.12], [9.78, 7.73, 5.47], [4.37, 8.16, 12.87], [10.44, 8.63, 12.02], [11.42, 0.68, 2.14], [3.72, 0.06, 12.61], [12.44, 5.33, 11.31], [11.96, 2.11, 6.12], [8.73, 5.69, 9.33], [3.19, 2.32, 10.41], [13.63, 8.59, 8.34], [6.99, 2.57, 9.31], [1.34, 11.96, 7.73], [0.89, 6.97, 0.19], [10.61, 12.34, 14.38], [7.59, 1.18, 12.7], [5.41, 6.93, 4.42], [6.29, 2.59, 2.84], [8.39, 4.32, 5.95], [12.59, 12.79, 7.45], [10.07, 13.73, 8.04], [3.3, 3.55, 4.09], [11.87, 5.84, 0.35], [3.37, 4.1, 8.06], [5.68, 4.73, 14.21], [12.9, 11.66, 10.97], [14.56, 10.5, 2.54], [0.32, 14.38, 3.94], [5.54, 11.37, 8.31], [9.36, 9.75, 8.24], [8.7, 13.31, 5.67], [3.35, 12.34, 4.73], [5.18, 7.92, 8.31], [3.34, 1.0, 6.4]]}}, "density": {"method": "The volume that VASP's r²SCAN+rVV10 gave after the learned potential's quench.", "known_error": "It was about 4% under the measured density in 32 chalcogenide glasses and films.", "g_per_cm3": 5.25}, "thermal_conductivity": {"method": "Calculated by the harmonic theory of Allen and Feldman, in r²SCAN+rVV10 without spin, by our plane-wave PAW DFT code. That relaxed the cell's atoms again at its volume, to 0.003 eV/Å, and found its force constants by perturbation theory, at 300 eV and Γ. They were interpolated to 4×4×4 wavevectors, with the long-ranged forces of the Born charges. A mode's diffusivity sums its couplings to the others by the heat flux, and we gave that sum's delta function a Gaussian's standard deviation of 0.35 meV, which is four spacings of the lower half of the modes. The modes have Bose–Einstein statistics, and the structure is frozen at every temperature. Anharmonicity, the long free paths of sound waves, any electrons' heat and a film's interfaces are left out.", "known_error": "It usually reads low, and it failed its check on changes. For about 35 chalcogenide glasses and films at room temperature, it gave a median of about 0.75 of the measured value, and 0.6 to 1.15 for eight in ten. Most bulk selenides read about 0.7, as did Ge₂Sb₂Te₅, the best-measured film, while one laboratory's films and two Te-rich glasses mostly read high. It followed the changes among bulk Ge–Ga–Se glasses, but among like tellurides it did worse than assuming none. Other temperatures are unchecked, and many such glasses soften or crystallise below 600 K.", "at_300_k_w_per_m_k": 0.141, "along_x_y_and_z_at_300_k_w_per_m_k": [0.128, 0.124, 0.171], "by_temperature_w_per_m_k": {"100 K": 0.13, "150 K": 0.136, "200 K": 0.139, "250 K": 0.14, "300 K": 0.141, "400 K": 0.141, "500 K": 0.142, "600 K": 0.142}}, "dielectric_response": {"method": "Perturbation theory in r²SCAN+rVV10 by our DFT code, on one shifted k-point, with the ions' part from the harmonic modes at Γ. One soft mode can dominate that part in a cell.", "known_error": "These weren't checked against measurements, and defect levels in a quenched cell's gap can inflate them. In 99 chalcogenide cells the electronic constant was a median 6% above that of a method in VASP, and the static one 9%. In this cell, the program warned that the k-points may be too few for this response.", "electronic_dielectric_constant": 17.2, "static_dielectric_constant": 29.2, "mean_born_charges_e": {"As": 0.24, "Ge": 1.84, "Te": -1.03}}, "run_times": ["r²SCAN+rVV10 relaxation, perturbation theory with a field and Allen–Feldman sums in our DFT code (102 atoms): 1,152 s on 16 vCPUs (AMD EPYC)."]}